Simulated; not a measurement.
{"formula": "Y4Ni3Pd", "space_group": "Pmm2", "property": "plasma frequency and Fermi velocity", "method": {"name": "r²SCAN", "program": "The DFT code and BoltzTraP2 26.3.1", "known_error": "In our tests on 28 metals, its plasma frequencies missed the measured ones by 13% in the median and were mostly too high, most of all in the magnets Fe and FeSn, at 1.7 and 2.6 times the measured."}, "notes": ["BoltzTraP2 interpolated the bands from 3906 irreducible k-points. The sums over the Fermi surface are at 300 K, without spin–orbit coupling. The plasma frequency is Drude's, unscreened. All electrons are taken to have one mean free path λ, which isn't calculated. Correlations that make electrons heavier are left out."], "structure": {"cell": {"a": 3.769, "b": 4.274, "c": 10.249}, "sites": [["Y", "1a", 0, 0, 0], ["Y", "1b", 0, 0.5, 0.2872], ["Y", "1c", 0.5, 0, 0.5031], ["Y", "1d", 0.5, 0.5, 0.7732], ["Ni", "1a", 0, 0, 0.7096], ["Ni", "1b", 0, 0.5, 0.5719], ["Ni", "1c", 0.5, 0, 0.2213], ["Pd", "1d", 0.5, 0.5, 0.0642]], "relaxed_in": "r²SCAN", "starting_structure": "a calculated one from the Alexandria database"}, "values": {"plasma_frequency_eV": 4.13, "rms_fermi_velocity_1e5_m_per_s": 4.44, "resistivity_times_mean_free_path_1e-16_ohm_m2": 13.5, "lowest_plasma_frequency_eV": 2.89, "highest_plasma_frequency_eV": 4.95, "resistivity_times_mean_free_path_along_best_axis_1e-16_ohm_m2": 9.59, "resistivity_times_mean_free_path_along_worst_axis_1e-16_ohm_m2": 27.7}, "ground_state": {"method": "r²SCAN", "program": "dft", "energy_above_hull_meV_per_atom": 15, "magnetic_order": "none"}, "notes_on_the_results": {"notes": ["The plasma frequency is 4.95 eV along b, 4.29 along a and 2.89 along c, with a root mean square of 4.13. On their own k-mesh, these sums have 0.68 states per eV and atom at the Fermi level.", "The resistivity times λ is 9.59 × 10⁻¹⁶ Ω m² along b, 12.3 along a and 27.7 along c, with a harmonic mean of 13.5."]}, "run_times": {"this_property": ["r²SCAN single point with band energies (8 atoms, 288 k-points, bands at 90 k-points): 32 s on 4 vCPUs (AMD EPYC).", "r²SCAN single point with band energies, 11 runs (8 atoms, 288 k-points): from 14 s (bands at 225 k-points) to 40 s (bands at 1,302 k-points) on 16 vCPUs (AMD EPYC), summing to 4.5 min.", "BoltzTraP2, band interpolation and Boltzmann transport, 4 runs (8 atoms, 6 bands): from 3 s (90 irreducible k-points) to 10 s (1,430 irreducible k-points) on 4 vCPUs (Intel Xeon), summing to 20 s.", "BoltzTraP2, band interpolation and Boltzmann transport (8 atoms, 6 bands, 3,906 irreducible k-points): 48 s on 32 vCPUs (Intel Xeon).", "Together these used 1.7 vCPU-hours."]}}